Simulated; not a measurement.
{"formula": "Pd2AgAu", "space_group": "P4/mmm", "property": "Mössbauer parameters", "of": {"nucleus": "197Au"}, "method": {"name": "r²SCAN", "program": "dft", "known_error": "Those of linear gold(I) were 11 to 38% too small, and those of square-planar gold(III) up to 1.9 mm/s off, most of all where the measured one is near zero."}, "notes": ["Spin–orbit coupling is left out, which can move the gradients at and beside Au. In our tests it moved some heavy elements' by next to nothing, and Bi's in Bi₂Se₃ by over half."], "structure": {"cell": {"a": 4.023, "c": 3.975}, "sites": [["Pd", "2e", 0, 0.5, 0.5], ["Ag", "1a", 0, 0, 0], ["Au", "1c", 0.5, 0.5, 0]], "relaxed_in": "r²SCAN", "starting_structure": "a calculated one from the Alexandria database"}, "values": {"sites": {"Au": {"isomer_shift_mm_per_s": null, "quadrupole_splitting_mm_per_s": -0.51, "Vzz_1e21_V_per_m2": -4.8, "asymmetry": 0, "Vzz_axis": "along c"}}}, "ground_state": {"method": "r²SCAN", "program": "dft", "energy_above_hull_meV_per_atom": 8, "magnetic_order": "none"}, "notes_on_the_results": {"notes": ["The parameters are for atoms at rest. Velocities are for the γ ray of 77.3 keV. The splitting has the sign of eQVzz, for the ground level's tabulated quadrupole moment Q of +547 mb (Stone, IAEA, INDC(NDS)-0833, 2021).", "At Au the isomer shift comes out as +1.16 mm/s.", "By Löwdin's projections in the DFT code, Au's d orbitals hold 9.75 electrons, and dxy + dx²−y² − (dxz + dyz)/2 − dz² is 0.00, with z along the axis of Vzz. These counts move charge from anions to cations, so they compare only between sites with like neighbours, and to about 0.03 electron. A positive imbalance makes Vzz more positive, but uneven p orbitals, which aren't counted, often outweigh it.", "The isomer shift is against a source in Pt, from the density at the nucleus by a straight line that is fitted to the measured shifts of 12 sites. It misses those by nearly a fifth of their range, so the shift isn't given as a value.", "The remaining notes are on the crystal's structure and ground state.", "The crystal lies 8 meV per atom above another structure of this formula, one built by analogy with a form of LiPd₂Au, in space group Imma."]}, "run_times": {"this_property": ["r²SCAN single point with electric field gradients (4 atoms, 15,200 k-points): 78 s on 4 vCPUs (Intel Xeon).", "r²SCAN single point with electric field gradients on a coarser k-mesh as a check (4 atoms, 6,000 k-points): 24 s on 4 vCPUs (Intel Xeon).", "r²SCAN single point (4 atoms, 3,168 k-points): 23 s on 4 vCPUs (Intel Xeon).", "Together these used 8.3 vCPU-minutes."]}}